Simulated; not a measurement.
{"series": "Ions by the loss of F from MF(dmamp), in the gas", "what_changes": "the central atom, M", "about": "These values are gathered from the members' own records, and the series may have further members that aren't given here. A pair of members is compared in the methods that have both. The methods disagree on it if two put it in opposite orders, each by more than any stated margin, and it's otherwise too close to tell if one is within that margin. Signs are counted likewise. A percentage is null where the mean size is within the margin. Agreement between methods doesn't show that they're right.", "quantities": [{"quantity": "the threshold at 0 K of dissociative attachment, with the electron on what is lost, in eV", "methods_and_checks": ["A threshold is the least energy that an electron has to bring for the parts at rest, with no barrier or resonance calculated, and a negative one means that the step gives out energy. Single points in PySCF, in a triple-zeta basis with diffuse functions (quadruple zeta for CCSD(T)), on ωB97X-D3(BJ) structures, with a shared spin–orbit shift and, unless the value is vertical, zero-point energy. A member may never have been made. Each ion has the lowest form that any start reached. Other isomers weren't searched for, and may lie lower. Thresholds of attachment aren't checked against measurements."], "members": [{"member": "e⁻ + NiF(dmamp) → Ni(dmamp) + F⁻", "note": "In the reference determinant of B2GP-PLYP-D3(BJ), Ni(dmamp) is a mixture of spins (⟨S²⟩ is 1.64, against 0.75 for a pure doublet), which makes B2GP-PLYP-D3(BJ) less sure. In B2GP-PLYP-D3(BJ), Ni(dmamp) slid away from the electronic state that it started in.", "ωB97M-V": 1.95, "PBE0-D3(BJ)": 2.06, "r²SCAN-D4": 2.23, "B2GP-PLYP-D3(BJ)": 2.6}, {"member": "e⁻ + GeF(dmamp) → Ge(dmamp) + F⁻", "ωB97M-V": 2.44, "PBE0-D3(BJ)": 2.32, "r²SCAN-D4": 2.41, "B2GP-PLYP-D3(BJ)": 2.37}, {"member": "e⁻ + SnF(dmamp) → Sn(dmamp) + F⁻", "ωB97M-V": 2.2, "PBE0-D3(BJ)": 2.1, "r²SCAN-D4": 2.21, "B2GP-PLYP-D3(BJ)": 2.12}], "agreement": {"margin": 0.05, "all methods": {"on_each_member's_sign": {"agree": 3, "disagree": 0}, "on_each_pair's_order": {"agree": 1, "disagree": 2}}, "PBE0-D3(BJ) against ωB97M-V": {"on_each_member's_sign": {"agree": 3, "disagree": 0}, "on_each_pair's_order": {"agree": 2, "disagree": 0, "too_close_to_tell": 1}, "mean_difference": -0.0367, "mean_absolute_difference_as_percent_of_the_mean_size": 5.0, "mean_absolute_difference_in_changes_between_members_as_percent_of_their_mean_size": 46.9}, "r²SCAN-D4 against ωB97M-V": {"on_each_member's_sign": {"agree": 3, "disagree": 0}, "on_each_pair's_order": {"agree": 2, "disagree": 0, "too_close_to_tell": 1}, "mean_difference": 0.0867, "mean_absolute_difference_as_percent_of_the_mean_size": 4.9, "mean_absolute_difference_in_changes_between_members_as_percent_of_their_mean_size": 63.3}, "B2GP-PLYP-D3(BJ) against ωB97M-V": {"on_each_member's_sign": {"agree": 3, "disagree": 0}, "on_each_pair's_order": {"agree": 1, "disagree": 2}, "mean_difference": 0.167, "mean_absolute_difference_as_percent_of_the_mean_size": 12.1, "mean_absolute_difference_in_changes_between_members_as_percent_of_their_mean_size": 149.0}}}, {"quantity": "the threshold at 0 K of dissociative ionisation, in eV", "methods_and_checks": ["A threshold is the least energy that an electron has to bring for the parts at rest, with no barrier or resonance calculated, and a negative one means that the step gives out energy. Single points in PySCF, in a triple-zeta basis with diffuse functions (quadruple zeta for CCSD(T)), on ωB97X-D3(BJ) structures, with a shared spin–orbit shift and, unless the value is vertical, zero-point energy. A member may never have been made. Each ion has the lowest form that any start reached. Other isomers weren't searched for, and may lie lower. The check that follows covers only the members that are marked as within it. On 16 measured thresholds of dissociative ionisation (of halomethanes, three hydrides and three carbonyls), ωB97M-V is off by a mean of 0.25 eV (2.1%), which passes the limit of 3% that was set beforehand, as do its trends."], "members": [{"member": "e⁻ + NiF(dmamp) → Ni(dmamp)⁺ + F + 2 e⁻", "ωB97M-V": 11.66, "PBE0-D3(BJ)": 11.48, "r²SCAN-D4": 11.61, "B2GP-PLYP-D3(BJ)": 11.68}, {"member": "e⁻ + GeF(dmamp) → Ge(dmamp)⁺ + F + 2 e⁻", "ωB97M-V": 10.89, "PBE0-D3(BJ)": 10.74, "r²SCAN-D4": 10.94, "B2GP-PLYP-D3(BJ)": 10.8}, {"member": "e⁻ + SnF(dmamp) → Sn(dmamp)⁺ + F + 2 e⁻", "ωB97M-V": 10.86, "PBE0-D3(BJ)": 10.66, "r²SCAN-D4": 10.88, "B2GP-PLYP-D3(BJ)": 10.71}], "agreement": {"margin": 0.05, "all methods": {"on_each_member's_sign": {"agree": 3, "disagree": 0}, "on_each_pair's_order": {"agree": 2, "disagree": 0, "too_close_to_tell": 1}}, "PBE0-D3(BJ) against ωB97M-V": {"on_each_member's_sign": {"agree": 3, "disagree": 0}, "on_each_pair's_order": {"agree": 2, "disagree": 0, "too_close_to_tell": 1}, "mean_difference": -0.177, "mean_absolute_difference_as_percent_of_the_mean_size": 1.6, "mean_absolute_difference_in_changes_between_members_as_percent_of_their_mean_size": 6.2}, "r²SCAN-D4 against ωB97M-V": {"on_each_member's_sign": {"agree": 3, "disagree": 0}, "on_each_pair's_order": {"agree": 2, "disagree": 0, "too_close_to_tell": 1}, "mean_difference": 0.00667, "mean_absolute_difference_as_percent_of_the_mean_size": 0.4, "mean_absolute_difference_in_changes_between_members_as_percent_of_their_mean_size": 12.5}, "B2GP-PLYP-D3(BJ) against ωB97M-V": {"on_each_member's_sign": {"agree": 3, "disagree": 0}, "on_each_pair's_order": {"agree": 2, "disagree": 0, "too_close_to_tell": 1}, "mean_difference": -0.0733, "mean_absolute_difference_as_percent_of_the_mean_size": 0.8, "mean_absolute_difference_in_changes_between_members_as_percent_of_their_mean_size": 21.2}}}, {"quantity": "the threshold at 0 K of dissociative attachment, with the electron on what remains, in eV", "methods_and_checks": ["A threshold is the least energy that an electron has to bring for the parts at rest, with no barrier or resonance calculated, and a negative one means that the step gives out energy. Single points in PySCF, in a triple-zeta basis with diffuse functions (quadruple zeta for CCSD(T)), on ωB97X-D3(BJ) structures, with a shared spin–orbit shift and, unless the value is vertical, zero-point energy. A member may never have been made. Each ion has the lowest form that any start reached. Other isomers weren't searched for, and may lie lower. Thresholds of attachment aren't checked against measurements."], "members": [{"member": "e⁻ + NiF(dmamp) → Ni(dmamp)⁻ + F", "note": "The methods disagree on the spin of Ni(dmamp)⁻: the singlet is lower in B2GP-PLYP-D3(BJ), by up to 0.69 eV. The relaxed Ni(dmamp)⁻ is taken as the triplet in every method. In B2GP-PLYP-D3(BJ), Ni(dmamp)⁻ slid away from the electronic state that it started in.", "ωB97M-V": 5.03, "PBE0-D3(BJ)": 4.9, "r²SCAN-D4": 5.03, "B2GP-PLYP-D3(BJ)": 5.45}, {"member": "e⁻ + GeF(dmamp) → Ge(dmamp)⁻ (rearranged) + F", "note": "Ge(dmamp)⁻ has 1 stretched or broken Ge–N bond (4.86 Å). So this value isn't comparable with an intact ion's.", "ωB97M-V": 5.65, "PBE0-D3(BJ)": 5.37, "r²SCAN-D4": 5.43, "B2GP-PLYP-D3(BJ)": 5.66}, {"member": "e⁻ + SnF(dmamp) → Sn(dmamp)⁻ (rearranged) + F", "note": "Sn(dmamp)⁻ has 1 stretched or broken Sn–N bond (5.06 Å). So this value isn't comparable with an intact ion's.", "ωB97M-V": 5.11, "PBE0-D3(BJ)": 4.85, "r²SCAN-D4": 4.94, "B2GP-PLYP-D3(BJ)": 5.14}], "agreement": {"margin": 0.05, "all methods": {"on_each_member's_sign": {"agree": 3, "disagree": 0}, "on_each_pair's_order": {"agree": 2, "disagree": 1}}, "PBE0-D3(BJ) against ωB97M-V": {"on_each_member's_sign": {"agree": 3, "disagree": 0}, "on_each_pair's_order": {"agree": 2, "disagree": 0, "too_close_to_tell": 1}, "mean_difference": -0.223, "mean_absolute_difference_as_percent_of_the_mean_size": 4.2, "mean_absolute_difference_in_changes_between_members_as_percent_of_their_mean_size": 24.2}, "r²SCAN-D4 against ωB97M-V": {"on_each_member's_sign": {"agree": 3, "disagree": 0}, "on_each_pair's_order": {"agree": 2, "disagree": 1}, "mean_difference": -0.13, "mean_absolute_difference_as_percent_of_the_mean_size": 2.5, "mean_absolute_difference_in_changes_between_members_as_percent_of_their_mean_size": 35.5}, "B2GP-PLYP-D3(BJ) against ωB97M-V": {"on_each_member's_sign": {"agree": 3, "disagree": 0}, "on_each_pair's_order": {"agree": 2, "disagree": 1}, "mean_difference": 0.153, "mean_absolute_difference_as_percent_of_the_mean_size": 2.9, "mean_absolute_difference_in_changes_between_members_as_percent_of_their_mean_size": 66.1}}}]}